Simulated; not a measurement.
{"formula": "Hf3ZrS8", "space_group": "R-3m", "property": "infrared spectrum", "method": {"name": "r²SCAN+rVV10, from the harmonic vibrations at Γ and the Born charges, with the response to a field in r²SCAN", "program": "dft", "known_error": "In our tests of r²SCAN on 200 measured infrared and Raman lines of 41 crystals, half of the frequencies were within 1.6% and nine in ten within 7%, soft ones worst, but no intensity was compared with a measurement."}, "notes": ["By symmetry, the optical modes are 3A1g + 4Eg, seen in Raman spectra alone; 5A2u + 7Eu, seen in infrared spectra alone; and 2A1u + A2g, seen in neither.", "Only a few kinds of bond are examined in naming a mode's motion, so it may also stretch others.", "The lines are at their harmonic, transverse frequencies. Stability away from Γ wasn't calculated. Intensities are areas, averaged over directions and for a mole of the formula as it's written. A relative one has the largest as 100, and is null where symmetry forbids the line. Brackets give the direction of the field that is absorbed. Only the main shares of the kinetic energy are given.", "The values leave out spin–orbit coupling.", "The remaining notes are on the crystal's structure and ground state.", "The gap in r²SCAN+rVV10 is typically 20 to 30% too narrow, by our tests."], "values": {"infrared_active_lines": 12, "strongest_line_cm-1": 154, "its_intensity_km_per_mol": 6452, "total_intensity_km_per_mol": 8051, "highest_polar_longitudinal_frequency_cm-1": 334, "lines": [{"frequency_cm-1": 54, "symmetry": "Eu (⊥ c)", "relative_intensity": 0, "raman_active": false, "kinetic_energy": "Hf 91%"}, {"frequency_cm-1": 60, "symmetry": "A2u (∥ c)", "relative_intensity": 0, "raman_active": false, "kinetic_energy": "Zr 67%, Hf 20%"}, {"frequency_cm-1": 84, "symmetry": "A1u", "relative_intensity": null, "raman_active": false, "kinetic_energy": "Hf 98%"}, {"frequency_cm-1": 87, "symmetry": "Eu (⊥ c)", "relative_intensity": 0, "raman_active": false, "kinetic_energy": "Hf 73%, Zr 23%"}, {"frequency_cm-1": 149, "symmetry": "A2u (∥ c)", "relative_intensity": 0, "raman_active": false, "kinetic_energy": "Hf 77%, S 23%"}, {"frequency_cm-1": 154, "symmetry": "Eu (⊥ c)", "relative_intensity": 100, "raman_active": false, "kinetic_energy": "S 67%, Hf 33%", "motion": "stretches Hf–S"}, {"frequency_cm-1": 173, "symmetry": "Eu (⊥ c)", "relative_intensity": 18, "raman_active": false, "kinetic_energy": "Zr 45%, S 37%, Hf 18%"}, {"frequency_cm-1": 209, "symmetry": "A1u", "relative_intensity": null, "raman_active": false, "kinetic_energy": "S 98%", "motion": "stretches Hf–S"}, {"frequency_cm-1": 215, "symmetry": "Eu (⊥ c)", "relative_intensity": 0, "raman_active": false, "kinetic_energy": "S 97%"}, {"frequency_cm-1": 248, "symmetry": "Eg", "relative_intensity": null, "raman_active": true, "kinetic_energy": "S 100%"}, {"frequency_cm-1": 249, "symmetry": "A2g", "relative_intensity": null, "raman_active": false, "kinetic_energy": "S 100%", "motion": "stretches Hf–S"}, {"frequency_cm-1": 261, "symmetry": "Eg", "relative_intensity": null, "raman_active": true, "kinetic_energy": "S 100%", "motion": "stretches Hf–S"}, {"frequency_cm-1": 262, "symmetry": "Eu (⊥ c)", "relative_intensity": 0, "raman_active": false, "kinetic_energy": "S 82%", "motion": "stretches Hf–S"}, {"frequency_cm-1": 263, "symmetry": "A2u (∥ c)", "relative_intensity": 0, "raman_active": false, "kinetic_energy": "S 80%", "motion": "stretches Zr–S and Hf–S"}, {"frequency_cm-1": 277, "symmetry": "A1g", "relative_intensity": null, "raman_active": true, "kinetic_energy": "S 100%", "motion": "stretches Hf–S"}, {"frequency_cm-1": 278, "symmetry": "Eg", "relative_intensity": null, "raman_active": true, "kinetic_energy": "S 100%"}, {"frequency_cm-1": 309, "symmetry": "A2u (∥ c)", "relative_intensity": 0, "raman_active": false, "kinetic_energy": "S 86%", "motion": "stretches Hf–S"}, {"frequency_cm-1": 314, "symmetry": "A2u (∥ c)", "relative_intensity": 5, "raman_active": false, "kinetic_energy": "S 68%, Hf 16%, Zr 15%", "motion": "stretches Hf–S and Zr–S"}, {"frequency_cm-1": 316, "symmetry": "Eu (⊥ c)", "relative_intensity": 0, "raman_active": false, "kinetic_energy": "S 76%"}, {"frequency_cm-1": 331, "symmetry": "A1g", "relative_intensity": null, "raman_active": true, "kinetic_energy": "S 100%"}, {"frequency_cm-1": 336, "symmetry": "A1g", "relative_intensity": null, "raman_active": true, "kinetic_energy": "S 100%"}, {"frequency_cm-1": 337, "symmetry": "Eg", "relative_intensity": null, "raman_active": true, "kinetic_energy": "S 100%", "motion": "stretches Hf–S"}]}, "structure": {"cell": {"a": 7.289, "c": 18.011}, "sites": [["Hf", "9d", 0.5, 0, 0.5], ["Zr", "3b", 0, 0, 0.5], ["S", "6c", 0, 0, 0.2463], ["S", "18h", 0.1653, 0.8347, 0.0868]], "relaxed_in": "r²SCAN+rVV10", "starting_structure": "a calculated one from the Alexandria database"}, "ground_state": {"method": "r²SCAN+rVV10", "program": "dft", "energy_above_hull_meV_per_atom": 8, "magnetic_order": "none"}, "notes_on_the_results": {"notes": ["The Born charges, as means over directions and each element's atoms, are 4.97 for Hf, 5.28 for Zr and −2.52 for S. A line's dipole needn't follow from the mean Born charges, since their principal values run from 1.89 to 6.54 for Hf, from 2.05 to 6.90 for Zr and from −3.35 to −0.96 for S."]}, "run_times": {"this_property": ["r²SCAN+rVV10 finite-difference Γ-point phonons with their ground state (12 atoms, 108 k-points): 75 s on 16 vCPUs (Intel Xeon).", "r²SCAN DFPT permittivity and Born charges with their ground state (12 atoms, 108 k-points, 6×6×6 k-mesh for the density and further k-points of its own for the field's response): 35 s on 16 vCPUs (AMD EPYC).", "Together these used 29 vCPU-minutes."]}}